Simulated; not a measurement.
{"formula": "Li2ZnSn2", "space_group": "I4_1/amd", "property": "electric field gradients and quadrupole couplings", "method": {"name": "r²SCAN", "program": "dft", "known_error": "In our tests on 74 crystals, 83 quadrupole couplings of various elements lay typically 10% from the measured ones, and within 25% four times in five, though small ones can be far off."}, "notes": ["The gradients are for atoms at rest. Vzz is the tensor's principal value of largest size. A coupling is the size of eQVzz/h, for the isotope's tabulated quadrupole moment Q (Stone, IAEA, INDC(NDS)-0833, 2021).", "Spin–orbit coupling is left out, which can move the gradients at and beside Sn. In our tests it moved some heavy elements' by next to nothing, and Bi's in Bi₂Se₃ by over half."], "caution": "Some of these results are doubtful; see the notes after them.", "structure": {"origin_choice": 2, "cell": {"a": 4.558, "c": 19.542}, "sites": [["Li", "8e", 0, 0.25, 0.0494], ["Zn", "4a", 0, 0.75, 0.125], ["Sn", "8e", 0, 0.25, 0.2007]], "relaxed_in": "r²SCAN", "starting_structure": "a calculated one, made by putting other elements into a structure from the Materials Project or the Crystallography Open Database and relaxing it with the learned potential PET-OMat"}, "values": {"sites": {"Li": {"Vzz_1e21_V_per_m2": 0.02}, "Zn": {"Vzz_1e21_V_per_m2": 0.87, "asymmetry": 0.0, "Vzz_axis": "along c", "isotope": "67Zn", "quadrupole_coupling_size_MHz": 2.56, "highest_NQR_line_MHz": 0.768}, "Sn": {"Vzz_1e21_V_per_m2": 13.7, "asymmetry": 0.92}}}, "ground_state": {"method": "r²SCAN", "program": "dft", "energy_above_hull_meV_per_atom": 0, "magnetic_order": "none"}, "notes_on_the_results": {"notes": ["At Li and Sn, a coarser mesh of k-points may change the gradient by up to a quarter, or by 0.04 × 10²¹ V/m² where it is small.", "At Li the asymmetry comes out as 0.40, and 7Li's coupling and highest NQR line as 0.017 and 0.009 MHz. Only Vzz is given as a value, and it shows only that the gradient is near zero, since in a metal so small a one may be mostly the k-mesh's noise.", "Where the asymmetry is near 1, Vzz's sign and axis say little."]}, "run_times": {"this_property": ["r²SCAN single point with electric field gradients, 2 runs (10 atoms): 11 s (1,125 k-points) and 15 s (1,944 k-points) on 16 vCPUs (Intel Xeon)."]}}